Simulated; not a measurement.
{"formula": "Zr2V3Fe", "space_group": "R-3m", "property": "relaxed structure and formation energy", "method": {"name": "r²SCAN", "program": "dft", "known_error": "On magnetic metals in our tests, it missed measured formation enthalpies by 0.08 eV per atom and volumes by 2% on average. Its competing phases and elements may have used one too. Put on one zero, their energies agreed within 0.13 meV per atom in nine of ten, but about one magnetic run in fifty ended in another state."}, "notes": ["A learned potential took the relaxation's first steps, and DFT finished it. No distortion of lower symmetry was looked for, except any that an order of spins or orbitals brings, so the crystal may be unstable against one.", "The hull is built from a list of measured and predicted phases of these elements, in the same method. Most of those were relaxed by a learned potential and then loosely by DFT, which in a few left the potential's cell as it was.", "In our tests the cohesive energies of 22 transition metals missed by 0.4 eV per atom on average, and a compound carries its elements' errors in proportion.", "The states at the Fermi level are averaged over about 0.1 eV.", "The formation energy is relative to ω-Zr (lower in r²SCAN than its usual form), bcc V and ferromagnetic bcc Fe.", "The relaxed crystal is itself among the listed phases, one from the Materials Project.", "r²SCAN puts the magnetic metals Cr, Fe and Co too low in energy beside many of their compounds, so one that has been made can seem unstable, most of all where that element is among its competing phases. In our tests, the formation energies of CoSb, Co₂P, Zr₂Co, HfCo₂, FeGe, FeSi and Cr₃Si lay about 0.1 to 0.2 eV per atom above measured ones, but those of Pt's alloys with Cr or Fe (CrPt₃, FePt, FePt₃ and Fe₃Pt) lay about as far below.", "r²SCAN can give a metal moments that are too large, or that the real one lacks, and can choose the wrong order."], "caution": "Some of these results are doubtful; see the notes after them.", "structure": {"cell": {"a": 5.263, "c": 12.099}, "sites": [["Zr", "6c", 0, 0, 0.3741], ["V", "9d", 0.5, 0, 0.5], ["Fe", "3a", 0, 0, 0]], "relaxed_in": "r²SCAN", "before_relaxation": {"source": "a calculated one from the Materials Project", "space_group": "R-3m", "cell": {"a": 5.266, "c": 12.111}, "sites": [["Zr", "6c", 0, 0, 0.3741], ["V", "9d", 0.5, 0, 0.5], ["Fe", "3a", 0, 0, 0]]}}, "values": {"formation_energy_eV_per_atom": -0.054, "energy_above_hull_meV_per_atom": 3, "cohesive_energy_eV_per_atom": 5.06, "band_gap_eV": 0.0, "states_at_fermi_level_per_eV_per_atom": 0.8, "unenhanced_sommerfeld_coefficient_mJ_per_K2_per_mol_of_atoms": 1.89, "density_g_per_cm3": 6.71, "volume_Å3_per_atom": 16.13, "magnetic_order": "ferrimagnetic", "kind_of_order_is_decided_in_this_method": true, "net_moment_μB_per_formula_unit": 1.07, "dimensions_of_bonding": 3, "is_polar": false, "nearest_neighbours_Å": {"V–Fe": 2.52, "Zr–V": 2.93}, "neighbours": {"Zr": "9 V (3 at 2.93 and 6 at 3.04 Å), 4 Zr (1 at 3.05 and 3 at 3.19 Å) and 3 Fe at 3.08 Å", "V": "2 Fe at 2.52 Å, 4 V at 2.63 Å and 6 Zr (2 at 2.93 and 4 at 3.04 Å) [icosahedron]", "Fe": "6 V at 2.52 Å and 6 Zr at 3.08 Å [icosahedron]"}, "lowest_mixture_of_other_formulas": [{"formula": "V3Fe", "space_group": "P4/mmm", "share_of_atoms": 0.667, "formation_energy_eV_per_atom": -0.085, "structure_is_by_analogy": true}, {"formula": "Zr", "share_of_atoms": 0.333}], "energy_above_that_mixture_meV_per_atom": 3}, "notes_on_the_results": {"notes": ["Another structure of this formula, one built by analogy with a form of Zr₂V₃Ru, in space group P6_3/mmc, lies 4 meV per atom above the crystal, which counts as a tie, and has nearly the same volume."]}, "run_times": {"relaxation_and_ground_state": ["r²SCAN single point, 7 runs (spin-polarised): from 13 s (6 atoms, 98 k-points) to 3.0 min (6 atoms, 500 k-points, light settings) on 4 vCPUs (AMD EPYC), summing to 14 min.", "r²SCAN single point, 6 runs (12 atoms, 256 k-points, spin-polarised, light settings): 27 s to 2.5 min each on 16 vCPUs, summing to 5.8 min.", "r²SCAN relaxation (6 atoms, 432 k-points, spin-polarised, 6 steps): 13 s on 16 vCPUs (AMD EPYC).", "r²SCAN single point, 6 runs: from 9 s (6 atoms, 8×8×8 k-mesh, light settings) to 32 s (6 atoms, 1,024 k-points, spin-polarised) on 4 vCPUs (AMD EPYC), summing to 1.7 min.", "r²SCAN single point (12 atoms, 256 k-points, spin-polarised, light settings): 28 s on 16 vCPUs (AMD EPYC).", "r²SCAN single point with band energies (6 atoms, 1,024 k-points, bands at 247 k-points, spin-polarised): 17 s on 16 vCPUs (AMD EPYC).", "Together these used 2.8 vCPU-hours."]}}